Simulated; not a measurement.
{"formula": "LiBaScTe3", "space_group": "Cmcm", "property": "band gap", "method": {"name": "HSE06, without phonons or spin–orbit coupling, but for the values that name the coupling", "program": "dft", "known_error": "In our tests on 150 semiconductors to which it gave 1 to 4 eV, HSE06 missed the measured gap by 0.3 eV on average, and was up to about 1 eV too narrow in ionic ones."}, "notes": ["The change that spin–orbit coupling makes to the gap is from HSE06 made self-consistent with it.", "In our tests on 16 gaps under 4 eV, HSE06 with the coupling was 0.2 eV narrower than measured on average, and it can be 1 eV narrower in an ionic crystal.", "Coordinates of k are in the reciprocal axes of the conventional cell."], "values": {"band_gap_eV": 1.27, "gap_type": "indirect", "valence_top_at": "Γ", "conduction_bottom_at": "zone-boundary point k = (0, 1, 0)", "least_direct_gap_eV": 1.51, "least_direct_gap_at": "zone-boundary point k = (0, 1, 0)", "band_gap_with_spin_orbit_eV": 0.99, "least_direct_gap_with_spin_orbit_eV": 1.35}, "structure": {"cell": {"a": 4.421, "b": 14.696, "c": 11.033}, "sites": [["Li", "4c", 0, 0.4703, 0.25], ["Ba", "4c", 0, 0.751, 0.25], ["Sc", "4a", 0, 0, 0], ["Te", "4c", 0, 0.0699, 0.25], ["Te", "8f", 0, 0.3675, 0.0486]], "relaxed_in": "r²SCAN+rVV10", "starting_structure": "a calculated one from the Alexandria database"}, "ground_state": {"method": "r²SCAN+rVV10", "program": "dft", "energy_above_hull_meV_per_atom": 11, "band_gap_eV": 0.88, "band_gap_with_spin_orbit_eV": 0.63, "magnetic_order": "none"}, "run_times": {"this_property": ["HSE06 single point with band energies (12 atoms, 48 k-points, bands at 1 k-point): 20 s on 16 vCPUs (Intel Xeon).", "HSE06 single point (12 atoms, 12 k-points): 8 s on 16 vCPUs (Intel Xeon).", "HSE06+SOC single point (12 atoms, 12 k-points): 54 s on 16 vCPUs (Intel Xeon).", "Together these used 22 vCPU-minutes."]}}